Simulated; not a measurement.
{"formula": "NpPuS3", "space_group": "Pnma", "property": "plasma frequency and Fermi velocity", "method": {"name": "r²SCAN", "program": "The DFT code and BoltzTraP2 26.3.1", "known_error": "In our tests on 28 metals, its plasma frequencies missed the measured ones by 13% in the median and were mostly too high, most of all in the magnets Fe and FeSn, at 1.7 and 2.6 times the measured."}, "notes": ["BoltzTraP2 interpolated the bands from 552 irreducible k-points. The sums over the Fermi surface are at 300 K, without spin–orbit coupling. The plasma frequency is Drude's, unscreened. All electrons are taken to have one mean free path λ, which isn't calculated. Correlations that make electrons heavier are left out.", "In reality an actinide's 5f bands are much changed by spin–orbit coupling and by correlation, which are left out, so these figures are only a rough guide wherever those bands reach the Fermi level.", "These are the figures of the magnetic order that is given, and can change much with that order.", "The remaining notes are on the crystal's structure and ground state.", "A partly filled 5f shell has several states in r²SCAN, and a calculation can end in one that is up to 0.1 eV per atom above the lowest, with another gap and another ranking of the magnetic orders.", "The ground state's moments on neptunium and plutonium are the spins alone, without the orbital moments that spin–orbit coupling brings. The real moments on neptunium and plutonium, and their order, may be quite different, or they may vanish.", "r²SCAN puts the filled 5f levels of neptunium and plutonium too high and the empty ones too low, which can close a gap, and then makes its magnetic order unreliable.", "r²SCAN can give a metal moments that are too large, or that the real one lacks, and can choose the wrong order."], "caution": "Some of these results are doubtful; see the notes after them.", "values": {"plasma_frequency_eV": 0.29, "rms_fermi_velocity_1e5_m_per_s": 1.51, "resistivity_times_mean_free_path_1e-16_ohm_m2": null, "lowest_plasma_frequency_eV": 0.17, "highest_plasma_frequency_eV": 0.42, "resistivity_times_mean_free_path_along_best_axis_1e-16_ohm_m2": 589, "resistivity_times_mean_free_path_along_worst_axis_1e-16_ohm_m2": null, "spin_polarisation_of_current_percent": 100}, "structure": {"cell": {"a": 7.527, "b": 3.989, "c": 15.337}, "sites": [["Np", "4c", 0.2413, 0.25, 0.0405], ["Pu", "4c", 0.3758, 0.25, 0.7859], ["S", "4c", 0.1244, 0.25, 0.4283], ["S", "4c", 0.3446, 0.25, 0.2198], ["S", "4c", 0.4861, 0.25, 0.6057]], "relaxed_in": "r²SCAN", "starting_structure": "a calculated one from the Alexandria database"}, "ground_state": {"method": "r²SCAN", "program": "dft", "energy_above_hull_meV_per_atom": 0, "magnetic_order": "ferromagnetic"}, "notes_on_the_results": {"notes": ["The plasma frequency is 0.42 eV along b, 0.20 along c and 0.17 along a, with a root mean square of 0.29.", "The resistivity times λ is 589 × 10⁻¹⁶ Ω m² along b, 1900 along c and 2700 along a, with a harmonic mean of 1200. A product of over 999 isn't given as a value, since it is only rough, and the k-mesh's noise can make it far too low.", "The mean plasma frequency is 0.29 eV for the majority spin and 0.00 eV for the minority spin, which add in squares. In these sums the two spins have 0.03 and 0.00 states per eV and atom. With one relaxation time, the current's spin polarisation is 100%, in favour of the majority spin.", "A plasma frequency under 0.2 eV may be mostly the k-mesh's noise.", "In this method it has few carriers, whose number rests on a slight overlap of the bands, so these figures are only rough.", "The remaining notes are on the crystal's structure and ground state.", "The ground state's bands, in r²SCAN, touch or overlap only slightly, and that functional can close a real gap.", "Spin–orbit coupling takes the ground state's density of states at the Fermi level from 0.06 to 0.09 per eV per atom."]}, "run_times": {"this_property": ["r²SCAN single point with band energies, 12 runs (20 atoms, 200 k-points, spin-polarised): from 17 min (bands at 184 k-points) to 35 min (bands at 160 k-points) on 16 vCPUs, summing to 4.5 h.", "BoltzTraP2, band interpolation and Boltzmann transport, 4 runs (20 atoms): from 3 s (17 bands, 44 irreducible k-points) to 6 s (18 bands, 552 irreducible k-points) on 4 vCPUs (AMD EPYC), summing to 16 s.", "Together these used 73 vCPU-hours."]}}